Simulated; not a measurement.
{"formula": "K2Y2TiS6", "space_group": "C2/m", "property": "spin–orbit splittings at the band edges", "method": {"name": "r²SCAN with spin–orbit coupling", "program": "dft", "known_error": "In our tests on 11 semiconductors with no atom heavier than tellurium, r²SCAN's split-off energies were typically 5% under the measured ones (in Carrier and Wei, arXiv:cond-mat/0403409), while its gaps are usually too narrow, and its spin splittings have had only one test against measurement (Sakano et al., arXiv:1205.3005)."}, "notes": ["The bands, and so the gap, were made self-consistent with spin–orbit coupling, with no atom moved.", "The crystal has an inversion, which with time reversal keeps every level twofold, so no band's spins are split.", "Coordinates of k are in the reciprocal axes of the conventional cell.", "The remaining notes are on the crystal's structure and ground state.", "The gap in r²SCAN+rVV10 is typically 20 to 30% too narrow, by our tests."], "values": {"r²SCAN_gap_without_the_coupling_eV": 1.52, "r²SCAN_gap_with_the_coupling_eV": 1.5, "valence_top_at": "Γ", "conduction_bottom_at": "zone-boundary point k = (0, 1, 0)", "valence_spin_splitting_meV": 0, "valence_spin_splitting_coefficient_α_eV_Å": 0, "conduction_spin_splitting_meV": 0, "conduction_spin_splitting_coefficient_α_eV_Å": 0}, "structure": {"cell": {"a": 6.684, "b": 11.444, "c": 7.729, "beta": 107.43}, "sites": [["K", "4g", 0, 0.1726, 0], ["Y", "4h", 0, 0.3334, 0.5], ["Ti", "2c", 0, 0, 0.5], ["S", "4i", 0.2362, 0, 0.3074], ["S", "8j", 0.2212, 0.1529, 0.6948]], "relaxed_in": "r²SCAN+rVV10", "starting_structure": "a calculated one from the Alexandria database"}, "ground_state": {"method": "r²SCAN+rVV10", "program": "dft", "energy_above_hull_meV_per_atom": 48, "magnetic_order": "none"}, "notes_on_the_results": {"notes": ["Without the coupling, neither edge is a threefold level that lies clear of the other bands, so no split-off energy is given."]}, "run_times": {"this_property": ["r²SCAN single point, 2 runs (11 atoms): 13 s (32 k-points) and 20 s (180 k-points) on 4 vCPUs (Intel Xeon).", "r²SCAN single point with band energies (11 atoms, 32 k-points, bands at 83 k-points): 8 s on 16 vCPUs (Intel Xeon).", "r²SCAN single point with band energies (11 atoms, 32 k-points, bands at 28 k-points): 20 s on 4 vCPUs (Intel Xeon).", "r²SCAN+SOC single point with band energies (11 atoms, 32 k-points, with a search for the band edges over many further k-points): 17 s on 16 vCPUs (Intel Xeon).", "Together these used 10 vCPU-minutes."]}}